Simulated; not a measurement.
{"formula": "BaCd(SO4)2", "space_group": "C2/m", "property": "electric field gradients and quadrupole couplings", "method": {"name": "r²SCAN", "program": "dft", "known_error": "In our tests on 74 crystals, 83 quadrupole couplings of various elements lay typically 10% from the measured ones, and within 25% four times in five, though small ones can be far off."}, "notes": ["The gradients are for atoms at rest. Vzz is the tensor's principal value of largest size. A coupling is the size of eQVzz/h, for the isotope's tabulated quadrupole moment Q (Stone, IAEA, INDC(NDS)-0833, 2021). A site's number counts its element's sites in the structure's order.", "The remaining notes are on the crystal's structure and ground state.", "The gap in r²SCAN is typically 20 to 30% too narrow, by our tests."], "structure": {"cell": {"a": 8.336, "b": 5.366, "c": 8.118, "beta": 94.35}, "sites": [["Ba", "2a", 0, 0, 0], ["Cd", "2c", 0, 0, 0.5], ["S", "4i", 0.3812, 0, 0.7235], ["O", "4i", 0.2619, 0, 0.5827], ["O", "4i", 0.3116, 0, 0.8867], ["O", "8j", 0.0155, 0.2739, 0.2836]], "relaxed_in": "r²SCAN", "starting_structure": "a calculated one from the Alexandria database"}, "values": {"sites": {"Ba": {"Vzz_1e21_V_per_m2": -15.9, "asymmetry": 0.36, "isotope": "137Ba", "quadrupole_coupling_size_MHz": 90.9, "highest_NQR_line_MHz": 46.4}, "Cd": {"Vzz_1e21_V_per_m2": -4.62, "asymmetry": 0.21}, "S": {"Vzz_1e21_V_per_m2": -0.75, "asymmetry": 0.33, "isotope": "33S", "quadrupole_coupling_size_MHz": 1.26, "highest_NQR_line_MHz": 0.639}, "O1": {"Vzz_1e21_V_per_m2": 14.1, "asymmetry": 0.18, "Vzz_axis": "towards a neighbouring S", "isotope": "17O", "quadrupole_coupling_size_MHz": 8.73, "highest_NQR_line_MHz": 2.6}, "O2": {"Vzz_1e21_V_per_m2": 13.4, "asymmetry": 0.02, "Vzz_axis": "towards a neighbouring S", "isotope": "17O", "quadrupole_coupling_size_MHz": 8.29, "highest_NQR_line_MHz": 2.49}, "O3": {"Vzz_1e21_V_per_m2": 13.6, "asymmetry": 0.17, "Vzz_axis": "towards a neighbouring S", "isotope": "17O", "quadrupole_coupling_size_MHz": 8.41, "highest_NQR_line_MHz": 2.51}}}, "ground_state": {"method": "r²SCAN", "program": "dft", "energy_above_hull_meV_per_atom": 28, "magnetic_order": "none"}, "notes_on_the_results": {"notes": ["By Löwdin's projections, O1's p orbital along the axis of Vzz holds 1.48 electrons, and the two across it 1.80 each on average; O2's p orbital along the axis of Vzz holds 1.44 electrons, and the two across it 1.78 each on average; O3's p orbital along the axis of Vzz holds 1.46 electrons, and the two across it 1.80 each on average. These counts move charge from anions to cations, so they compare only between sites with like neighbours, and to about 0.03 electron. In our tests such counts followed large changes of a gradient, but not always those of about 10%."]}, "run_times": {"this_property": ["r²SCAN single point with electric field gradients (12 atoms, 240 k-points): 32 s on 4 vCPUs (Intel Xeon).", "r²SCAN single point (12 atoms, 240 k-points): 39 s on 4 vCPUs (Intel Xeon).", "Together these used 4.7 vCPU-minutes."]}}